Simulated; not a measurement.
{"formula": "W2MnB2", "space_group": "P4/mbm", "property": "orbital make-up of the electronic states", "method": {"name": "r²SCAN, with Löwdin's projections of the states", "program": "our DFT code", "known_error": "In our tests on 61 crystals, our DFT code and VASP agreed within 0.05 eV on a centre and 1 point on a share nine times in ten, but another choice of orbitals often changes a share by 10 to 60% of itself, and typically moves a centre by 0.1 eV, or by 0.3 for an early metal's d and 0.7 for a metal's p."}, "notes": ["Our DFT code projects the states on free atoms' orbitals, made orthogonal by Löwdin's method, and our own script averages over energy, so counts and shares are approximate.", "A shell's centre is the mean energy of the middle 80% of its filled states, over all its element's atoms, and its marks are the means around their 10% and 90% points. Its count includes its share of the bonds, so a formally empty shell has one too.", "Energies are from the Fermi level, and states are counted down to −12 eV, or −17 for W 5d and B 2p. A shell may have gaps between its marks, so its centre is a mean and needn't be a level. Weight in a distant band can pull a mark far out, and the centre too.", "Densities of states are of both spins, and are converged to about 5%, except beside narrow peaks and in dips. Those at the Fermi level are averaged over about 0.1 eV, so beside a steep edge they take in its tail.", "The rest of the states lies in shells that aren't named, such as most elements' outer s, or in no orbital, as between the atoms. Most metals' empty p shells aren't projected on, so their neighbours' counts and shares take in part of that weight.", "These states are calculated without spin–orbit coupling, which would split W 5d.", "The remaining notes are on the crystal's structure and ground state.", "r²SCAN can give a metal moments that are too large, or that the real one lacks, and can choose the wrong order."], "caution": "The crystal's structure or ground state is in some doubt; see the notes after the results.", "structure": {"cell": {"a": 5.789, "c": 3.165}, "sites": [["W", "4g", 0.1776, 0.6776, 0], ["Mn", "2b", 0, 0, 0.5], ["B", "4h", 0.3869, 0.8869, 0.5]], "relaxed_in": "r²SCAN", "starting_structure": "a measured one from the Crystallography Open Database"}, "values": {"filled_shells": {"W 5d": {"electrons_per_atom": 5.0, "centre_eV": -3.96, "lower_mark_eV": -7.9, "upper_mark_eV": -1.1}, "Mn 3d": {"electrons_per_atom": 5.7, "centre_eV": -2.68, "lower_mark_eV": -5.2, "upper_mark_eV": -0.8}, "B 2p": {"electrons_per_atom": 2.6, "centre_eV": -5.23, "lower_mark_eV": -8.9, "upper_mark_eV": -2.5}}, "states_at_the_fermi_level_per_eV_per_atom": 0.33, "mean_states_per_eV_per_atom_in_ranges_from_the_fermi_level": {"−1.5 to 0 eV": 0.46, "−0.3 to 0 eV": 0.26, "0 to 0.3 eV": 0.41, "0 to 1.5 eV": 0.44}, "shares_at_the_fermi_level_percent": {"W 5d": 54, "Mn 3d": 35, "B 2p": 7, "the rest": 4}, "states_at_the_fermi_level_per_eV_per_atom_of_its_element": {"W 5d": 0.44, "Mn 3d": 0.57, "B 2p": 0.055}}, "ground_state": {"method": "r²SCAN", "program": "our DFT code", "energy_above_hull_meV_per_atom": 0, "magnetic_order": "antiferromagnetic"}, "notes_on_the_results": {"notes": ["Within 1.5 eV of the Fermi level the density of states, per eV and atom and averaged over about 0.1 eV, is highest (0.82) at −1.05 eV. It stays above half of that from −1.43 to −0.73 eV. Within 1.5 eV of the Fermi level it is lowest (0.25) at −0.20 eV.", "The remaining notes are on the crystal's structure and ground state.", "Learned potentials relaxed some other structures of this formula and put them higher, and DFT didn't calculate them, so one may still be lower."]}, "run_times": {"this_property": ["Our DFT code, r²SCAN single point with density of states (10 atoms, 396 k-points, 3,024-point k-mesh for the density of states, spin-polarised): 44 s on 16 vCPUs (Intel Xeon)."]}}